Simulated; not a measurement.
{"material": "PtSn", "family": "compounds of solder joints and wire bonds", "design": {"compound": "PtSn", "pad": "Pt", "solder": "Sn"}, "formula": "PtSn", "started_from": "a measured structure of the plain compound (Durussel et al., Journal of Alloys and Compounds 215, 175, 1994; Crystallography Open Database 1539840)", "space_group_of_that_start": "P6_3/mmc", "method": "r²SCAN, at 0 K, with the cell and atoms relaxed and without spin–orbit coupling", "check_against_measurements": {"summary": "For plain compounds the change of volume passed its check against diffraction, where differences between two missed by 1.6 percentage points (root mean square, 106 crystals), or 2.1 for those of Fe and Co (19). Differences in the heat missed calorimetry's by 11 kJ for each mole of atoms on 44 crystals, and by 9 on 8 of Fe and Co. Young's modulus was compared with measurements on 15, one of them calculated in another structure, while Fe₃Al, tried later, gave no value. The energy above rivals is unchecked.", "properties": {"change of volume": {"bar": "met", "least_change_taken_as_resolved": "2.2 percentage points"}, "heat of reaction": {"bar": "missed, with an error in a change of 11 kJ for each mole of atoms, against a bar of 8 and 27 for predicting no change", "least_change_taken_as_resolved": "11.1 kJ/mol of atoms"}, "Young's modulus": {"bar": "missed, with an error in a ratio of a factor of 1.33, against a bar of 1.22 and 1.58 for predicting no change", "least_change_taken_as_resolved": "34%"}}}, "warnings": "The compound is in the lowest of the ordered structures that were tried, which isn't always the one that is known, and it may form only when hot or under pressure. Most measured compounds of Cu, Ni, Fe and Co give out more heat than is calculated, so a positive heat needn't mean that one doesn't form. The rivals are the elements and a list of binary compounds, calculated in the same way, with no solid solutions or ternary compounds. Phonons aren't tested.", "volume_change_on_forming_from_the_solid_elements_percent": -5.33, "heat_of_formation_kJ_per_mole_of_atoms": -64.6, "energy_above_its_rivals_kJ_per_mole_of_atoms": -12.4, "rivals_lowest_mixture_by_shares_of_the_atoms": {"Pt2Sn3": 0.714, "Pt3Sn": 0.286}, "largest_move_of_an_atom_on_relaxing_angstrom": 0.0, "largest_strain_of_the_cells_shape_percent": 0.2, "passes_the_test_of_stability": true, "test_of_stability": "On relaxing, no atom moves by over 0.6 Å and the cell's shape strains by at most 12%. The crystal also lies at most 5 kJ for each mole of atoms above its rivals, or, if the compound without additives already lies above its own rivals, at most 5 kJ more than that.", "volume_cubic_angstrom_per_atom": 20.285, "density_g_per_cm3": 12.844, "structure_before_relaxing": {"cell_angstrom": [[4.108, 0.0, 0.0], [-2.054, 3.5576, 0.0], [0.0, 0.0, 5.45]], "symbols": ["Pt", "Pt", "Sn", "Sn"], "fractional_positions": [[0.0, 0.0, 0.0], [0.0, 0.0, 0.5], [0.33333, 0.66667, 0.25], [0.66667, 0.33333, 0.75]]}, "structure_after_relaxing": {"cell_angstrom": [[4.1367, 0.0, 0.0], [-2.0684, 3.5825, 0.0], [0.0, 0.0, 5.4751]], "symbols": ["Pt", "Pt", "Sn", "Sn"], "fractional_positions": [[0.0, 0.0, 0.0], [0.0, 0.0, 0.5], [0.33333, 0.66667, 0.25], [0.66667, 0.33333, 0.75]]}, "hill_moduli_GPa": {"young": 132.8, "bulk": 145.3, "shear": 49.3}, "elastic_constants_in_the_relaxed_structures_axes_GPa": [[188.0, 134.4, 90.5, -0.0, -0.0, 0.0], [134.4, 188.0, 90.5, -0.0, -0.0, 0.0], [90.5, 90.5, 311.6, -0.0, -0.0, 0.0], [-0.0, -0.0, -0.0, 63.7, 0.0, -0.0], [-0.0, -0.0, -0.0, 0.0, 63.7, -0.0], [0.0, 0.0, 0.0, -0.0, -0.0, 26.8]], "elasticity": "Voigt order xx, yy, zz, yz, xz, xy, with engineering shears, from stresses under strains of about 1% with the atoms relaxed. The moduli are Hill's means for random grains.", "run_times": ["r²SCAN relaxation of the cell, 2 runs (4 atoms): 21 to 23 s each on 4 vCPUs (AMD EPYC).", "r²SCAN relaxation in a strained cell, 3 runs (4 atoms): 43 to 66 s each on 16 vCPUs (AMD EPYC).", "r²SCAN relaxation in a strained cell, 2 runs (4 atoms): 17 to 19 s each on 4 vCPUs (AMD EPYC).", "r²SCAN bands in the DFT code (4 atoms): 7 s on 16 vCPUs (AMD EPYC)."]}